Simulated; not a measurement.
{"formula": "Bi2Te3", "space_group": "C2/m", "property": "point defect", "of": {"defect": "interstitial Bi"}, "method": {"name": "r²SCAN+rVV10 supercell at one k-point, searched from several starting structures in PBEsol, corrected for its size, and set against HSE06's band edges", "program": "VASP 6.6.1, with our DFT code for the band edges and the permittivity, and pydefect 0.10.1 for the correction", "known_error": "This sort of defect wasn't checked systematically, but donors' levels deeper than 0.1 eV were 0.4 eV from measured ones on average, and anion vacancies' 0.6 eV; formation energies were 0.5 eV off for Schottky and Frenkel pairs, nearly all in halides, and a like calculation of neutral oxygen vacancies was 0.8 eV off."}, "notes": ["Only its likeliest places were calculated, so a lower one may have been missed. Only the nearest neighbours are listed, so longer bonds may be left out.", "The remaining notes are on the crystal's structure and ground state.", "Without spin–orbit coupling, the gap in r²SCAN+rVV10 of a compound of Pb, Bi or Po can be far wider than the real one, as it is in PbTe and Bi₂Te₃.", "With spin–orbit coupling a gap in r²SCAN+rVV10 is usually too narrow, so it needn't be nearer the real one than the gap without."], "caution": "Some of these results are doubtful; see the notes after them.", "values": {"host_band_gap_eV": 0.54, "stable_charges": [3, 1, 0], "further_charges_may_be_stable": true, "transition_levels": [{"charges": "+3/+1", "above_valence_band_eV": 0.44, "below_conduction_band_eV": 0.1}, {"charges": "+1/0", "above_valence_band_eV": 0.54, "below_conduction_band_eV": 0.0, "kind": "shallow donor"}], "formation_energy_with_fermi_level_at_valence_band_top_eV": {"+3": -0.2, "+1": 0.68, "0": 1.22}, "formation_energy_with_fermi_level_in_mid_gap_eV": 0.6, "growth_for_these_energies": {"favours_the_defect": "most", "chemical_potentials_from_elements_at_0_K_eV": {"Bi": -0.49}, "in_equilibrium_with": ["the phases into which the crystal would decompose, in its place", "solid Bi₈Te₉ from the Materials Project"]}}, "structure": {"cell": {"a": 15.743, "b": 4.322, "c": 10.221, "beta": 94.42}, "sites": [["Bi", "4i", 0.0225, 0, 0.2891], ["Bi", "4i", 0.2319, 0, 0.6937], ["Te", "4i", 0.1737, 0, 0.1364], ["Te", "4i", 0.3641, 0, 0.5049], ["Te", "4i", 0.4288, 0, 0.1387]], "relaxed_in": "r²SCAN+rVV10", "starting_structure": "a calculated one from the Materials Cloud three-dimensional crystals database, as copied in the data set Massive Atomic Diversity"}, "ground_state": {"method": "r²SCAN+rVV10", "program": "our DFT code", "energy_above_hull_meV_per_atom": 66, "magnetic_order": "none"}, "notes_on_the_results": {"notes": ["From another starting structure this defect rearranged the whole cell, so a lower form exists, its energies are upper limits, and its levels may be wrong.", "Charges from +3 to −1 were calculated, in a supercell of 50 atoms whose images lie 10.2 Å apart. There, at one mean-value k-point, away from Γ, VASP relaxed 22 defect structures with PBEsol, and then, with r²SCAN+rVV10, the best at each charge that the defect held. A relaxation stops, often at its first step in the second functional, once it is predicted to gain under 4 meV more in the first or 8 meV in the second, and that gain is counted. One that runs out of steps may have up to 50 meV left. The size correction (after Kumagai and Oba) uses a static permittivity of 20 to 104 by axis, from our DFT code's perturbation theory with r²SCAN. That functional gives this crystal a direct gap of only 0.52 eV, so the permittivity is a rough one, from a coarse k-mesh that avoids the points of high symmetry.", "Aligned by the mean electrostatic potential, HSE06's valence-band top lies 0.17 eV below r²SCAN+rVV10's, and its conduction-band bottom 0.04 eV above r²SCAN+rVV10's, whose gap is 0.33 eV with the supercell's settings. Spin–orbit coupling is left out, and may narrow that gap by up to about 1 eV. Unless it is said below, a deep level stays put while those edges move, so its depth changes by that edge's shift.", "The level (+3/+1) takes more than one electron at once, but there the charge +2 lies 0.09 eV higher by a hydrogen-like estimate, so near that a negative U isn't shown. The level (+1/0) is shallow: no deeper state of its electron was found by a search that began in PBEsol, and a hydrogen-like model with a calculated band mass of 0.15 free-electron masses binds it by under 0.01 eV.", "At a charge of +3, it has 6 Te at 3.07 to 3.20 Å and 2 Bi at 3.68 Å, and 2 Bi atoms have moved 0.7 Å away from it. At a charge of +1, it has 6 Te at 3.08 to 3.17 Å and 2 Bi at 3.71 Å, and 2 Bi atoms have moved 0.8 Å away from it.", "These energies put the crystal 5 meV per atom above its competing phases of other formulas, which is within the functional's error, so it is taken as level with them, which narrows the chemical potentials' range or fixes them. From its element at 0 K, whatever else that would form, it costs 0.49 eV less.", "At a charge of +3, +1 and −1 at least one starting structure didn't settle, or rearranged the whole cell, and is left out. The search stops at a charge of +3, though the defect has more electrons to lose. So a level may be missing, and the formation energy too high where the Fermi level is low.", "With the Fermi level at the valence-band top, the formation energy is 2.33 eV at a charge of −1. By these runs that charge is never stable, and in a larger cell the defect may not keep it.", "With the Fermi level less than 0.07 eV above the valence-band top its energy is below zero, so it would form until it had pushed the Fermi level back.", "The remark that a lower form exists rests on a run at a charge of +5, beyond the charges that were calculated here. So a further charge may be stable, but that doesn't show a lower form at any of these.", "The remaining notes are on the crystal's structure and ground state.", "The crystal lies 66 meV per atom above another structure of this formula, a measured one (COD 9012064) in space group R-3m."]}, "run_times": {"this_property": ["Our DFT code, r²SCAN single point, 2 runs (10 atoms): 9 s (36 k-points) and 16 s (120 k-points) on 4 vCPUs (AMD EPYC).", "Our DFT code, r²SCAN single point with band energies, 3 runs (10 atoms, 81 k-points): from 9 s (bands at 47 k-points) to 14 s (bands at 132 k-points) on 16 vCPUs, summing to 35 s.", "Our DFT code, r²SCAN single point with band energies, 2 runs (10 atoms): 14 s (60 k-points, bands at 4 k-points) and 16 s (81 k-points, bands at 20 k-points) on 4 vCPUs (AMD EPYC).", "Our DFT code, HSE06 single point with band energies (10 atoms, 60 k-points, bands at 8 k-points): 5.0 min on 16 vCPUs (Intel Xeon).", "Our DFT code, r²SCAN DFPT permittivity and Born charges with their ground state (10 atoms, 30 k-points): 2.4 min on 16 vCPUs (AMD EPYC).", "Our DFT code, r²SCAN DFPT Γ-point phonons with their ground state (10 atoms, 30 k-points): 7.5 min on 16 vCPUs (AMD EPYC).", "pydefect, finite-size charge corrections, 25 runs: 2 to 3 s each on 4 vCPUs (AMD EPYC), summing to 71 s.", "Its runs, timed or not, include those on the perfect crystal, and any on an element, but not those behind its hull of competing phases."]}}